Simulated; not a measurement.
{"formula": "HfRh5Zn2", "space_group": "I4/mmm", "property": "plasma frequency and Fermi velocity", "method": {"name": "r²SCAN", "program": "The DFT code and BoltzTraP2 26.3.1", "known_error": "In our tests on 28 metals, its plasma frequencies missed the measured ones by 13% in the median and were mostly too high, most of all in the magnets Fe and FeSn, at 1.7 and 2.6 times the measured."}, "notes": ["BoltzTraP2 interpolated the bands from 1066 irreducible k-points. The sums over the Fermi surface are at 300 K, without spin–orbit coupling. The plasma frequency is Drude's, unscreened. All electrons are taken to have one mean free path λ, which isn't calculated. Correlations that make electrons heavier are left out."], "structure": {"cell": {"a": 4.027, "c": 14.009}, "sites": [["Hf", "2a", 0, 0, 0], ["Rh", "2b", 0, 0, 0.5], ["Rh", "8g", 0, 0.5, 0.1328], ["Zn", "4e", 0, 0, 0.2498]], "relaxed_in": "r²SCAN", "starting_structure": "a calculated one from the Alexandria database"}, "values": {"plasma_frequency_eV": 4.04, "rms_fermi_velocity_1e5_m_per_s": 4.48, "resistivity_times_mean_free_path_1e-16_ohm_m2": 14.4, "lowest_plasma_frequency_eV": 3.57, "highest_plasma_frequency_eV": 4.26, "resistivity_times_mean_free_path_along_best_axis_1e-16_ohm_m2": 13.6, "resistivity_times_mean_free_path_along_worst_axis_1e-16_ohm_m2": 16.5}, "ground_state": {"method": "r²SCAN", "program": "dft", "energy_above_hull_meV_per_atom": 18, "magnetic_order": "none"}, "notes_on_the_results": {"notes": ["The plasma frequency is 4.26 eV in the ab plane and 3.57 along c, with a root mean square of 4.04. On their own k-mesh, these sums have 0.44 states per eV and atom at the Fermi level.", "The resistivity times λ is 13.6 × 10⁻¹⁶ Ω m² in the ab plane and 16.5 along c, with a harmonic mean of 14.4."]}, "run_times": {"this_property": ["r²SCAN single point with band energies, 2 runs (8 atoms, 400 k-points): 15 s (bands at 87 k-points) and 20 s (bands at 161 k-points) on 4 vCPUs (AMD EPYC).", "r²SCAN single point with band energies, 5 runs (8 atoms, 400 k-points): from 13 s (bands at 320 k-points) to 16 s (bands at 1,066 k-points) on 16 vCPUs (AMD EPYC), summing to 71 s.", "BoltzTraP2, band interpolation and Boltzmann transport, 4 runs (8 atoms): from 4 s (11 bands, 87 irreducible k-points) to 14 s (11 bands, 1,066 irreducible k-points) on 4 vCPUs (Intel Xeon), summing to 30 s.", "Together these used 23 vCPU-minutes."]}}